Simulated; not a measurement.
{"formula": "MnGeOS", "space_group": "P4/nmm", "property": "altermagnetism and spin splitting", "method": {"name": "r²SCAN", "program": "dft", "known_error": "Its classing of a given order agreed with a second analysis for all 137 antiferromagnets in our tests, so it is as sure as the calculated order and structure."}, "notes": ["These values belong to the calculated collinear order, which may well not be the real one, and another order would have others.", "In the calculated order, spins are opposed in all of the Mn–Mn pairs at 2.91 Å and in none at 3.99 Å. The real crystal's pattern can be another.", "The remaining notes are on the crystal's structure and ground state.", "Without a U, r²SCAN can turn an insulating sulfide or selenide with moments into a metal, as r²SCAN did GaV₄S₈ in our tests, though most such metals had no gap in HSE06 either.", "r²SCAN can give a metal moments that are too large, or that the real one lacks, and can choose the wrong order."], "values": {"is_altermagnet": false, "largest_spin_moment_within_a_sphere_μB": 3.82}, "structure": {"origin_choice": 2, "cell": {"a": 3.991, "c": 8.235}, "sites": [["Mn", "2c", 0.25, 0.25, 0.0426], ["Ge", "2c", 0.25, 0.25, 0.6485], ["O", "2a", 0.75, 0.25, 0], ["S", "2c", 0.25, 0.25, 0.3604]], "relaxed_in": "r²SCAN", "starting_structure": "a calculated one from the Open Quantum Materials Database"}, "ground_state": {"method": "r²SCAN", "program": "dft", "energy_above_hull_meV_per_atom": 304, "magnetic_order": "antiferromagnetic"}, "notes_on_the_results": {"notes": ["It isn't an altermagnet, since a translation takes one spin's atoms to the other's, which makes the two spins' bands the same at every k-point. None of the orders that were searched is one.", "The remaining notes are on the crystal's structure and ground state.", "Another structure of this formula, one from OQMD in space group Pca2_1, lies 146 meV per atom below the crystal."]}}